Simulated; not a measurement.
{"formula": "Ta2PtTe6", "space_group": "C2/m", "property": "orbital make-up of the electronic states", "method": {"name": "r²SCAN+rVV10, with Löwdin's projections of the states", "program": "our DFT code", "known_error": "In our tests on 61 crystals, our DFT code and VASP agreed within 0.05 eV on a centre and 1 point on a share nine times in ten, but another choice of orbitals often changes a share by 10 to 60% of itself, and typically moves a centre by 0.1 eV, or by 0.3 for an early metal's d and 0.7 for a metal's p."}, "notes": ["Our DFT code projects the states on free atoms' orbitals, made orthogonal by Löwdin's method, and our own script averages over energy, so counts and shares are approximate.", "A shell's centre is the mean energy of the middle 80% of its filled states, over all its element's atoms, and its marks are the means around their 10% and 90% points. Its count includes its share of the bonds, so a formally empty shell has one too.", "Energies are from the Fermi level, and states are counted down to −12 eV, or −17 for Ta 5d, Te 5s and Te 5p. A shell may have gaps between its marks, so its centre is a mean and needn't be a level. Weight in a distant band can pull a mark far out, and the centre too.", "Densities of states are of both spins, and are converged to about 5%, except beside narrow peaks and in dips. Those at the Fermi level are averaged over about 0.1 eV, so beside a steep edge they take in its tail.", "The rest of the states lies in shells that aren't named, such as most elements' outer s, or in no orbital, as between the atoms. Most metals' empty p shells aren't projected on, so their neighbours' counts and shares take in part of that weight.", "These states are calculated without spin–orbit coupling, which would split Pt 5d, Ta 5d and Te 5p."], "structure": {"cell": {"a": 13.714, "b": 3.589, "c": 11.301, "beta": 117.19}, "sites": [["Pt", "2a", 0, 0, 0], ["Ta", "4i", 0.3261, 0, 0.7137], ["Te", "4i", 0.0009, 0, 0.2333], ["Te", "4i", 0.2146, 0, 0.1233], ["Te", "4i", 0.3375, 0, 0.4595]], "relaxed_in": "r²SCAN+rVV10", "starting_structure": "a calculated one from the Open Quantum Materials Database"}, "values": {"filled_shells": {"Pt 5d": {"electrons_per_atom": 9.0, "centre_eV": -3.21, "lower_mark_eV": -5.2, "upper_mark_eV": -1.4}, "Ta 5d": {"electrons_per_atom": 4.0, "centre_eV": -2.72, "lower_mark_eV": null, "upper_mark_eV": -0.7}, "Te 5s": {"electrons_per_atom": 1.8, "centre_eV": -11.47, "lower_mark_eV": -12.7, "upper_mark_eV": -6.9}, "Te 5p": {"electrons_per_atom": 4.2, "centre_eV": -3.18, "lower_mark_eV": -5.6, "upper_mark_eV": -1.0}}, "states_at_the_fermi_level_per_eV_per_atom": 0.23, "mean_states_per_eV_per_atom_in_ranges_from_the_fermi_level": {"−1.5 to 0 eV": 0.65, "−0.3 to 0 eV": 0.3, "0 to 0.3 eV": 0.15, "0 to 1.5 eV": 0.37}, "shares_at_the_fermi_level_percent": {"Ta 5d": 46, "Te 5p": 37, "Pt 5d": 6, "Te 5s": 1, "the rest": 8}, "states_at_the_fermi_level_per_eV_per_atom_of_its_element": {"Pt 5d": 0.13, "Ta 5d": 0.47, "Te 5s": 0.005, "Te 5p": 0.13}}, "ground_state": {"method": "r²SCAN+rVV10", "program": "our DFT code", "energy_above_hull_meV_per_atom": 47, "magnetic_order": "none"}, "notes_on_the_results": {"notes": ["Part of Ta 5d lies far down, among the s bands, which pull its lower mark down to −7.8 eV, so that isn't given as a value.", "Within 1.5 eV of the Fermi level the density of states, per eV and atom and averaged over about 0.1 eV, is highest (1.20) at −1.35 eV. Within 1.5 eV of the Fermi level it is lowest (0.13) at +0.20 eV."]}, "run_times": {"this_property": ["Our DFT code, r²SCAN+rVV10 single point with density of states (9 atoms, 11×11×11 k-mesh, 19×19×19 k-mesh for the density of states): 7.1 min on 16 vCPUs (AMD EPYC)."]}}